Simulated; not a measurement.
{"formula": "Na2H2P2O6·6H2O", "space_group": "C2/c", "property": "phonon spectrum", "method": {"name": "harmonic phonons by finite displacements in r²SCAN+rVV10", "program": "The DFT code for the forces and phonopy 4.13 for the interpolation, with our own scripts for the force constants and sums", "known_error": "In our tests of r²SCAN on insulators without moments, the highest optical frequency at Γ, without any longitudinal shift, was typically 1.3% from the measured one (91 crystals) and the entropy at 298 K 1.2% (62), with nine in ten within about 6 and 4%, but one soft polar mode was 30% too low."}, "notes": ["The force constants are from frozen waves at 6 distinct wavevectors, on a superlattice that is at least 13 Å across.", "The LO–TO splitting is from Born charges and ε∞ found by perturbation theory with r²SCAN.", "The optical frequencies at Γ are without the shift of the longitudinal modes.", "The sums over the modes are given whether or not the crystal survives to each temperature, and leave out anharmonicity and thermal expansion.", "An instability between the calculated wavevectors could be missed, as could a weak one to a uniform strain.", "The Debye temperature is that of a Debye spectrum with the same mean frequency, and can lie far from the usual one, which rests on the sound waves.", "The dispersion's lines are in the reciprocal axes of the conventional cell, and run from Γ up to the wave that doubles the primitive cell. A point with * is interpolated, which is least sure for the lowest branches, and can make a real mode imaginary. At ζ = 0 the longitudinal modes have their shift for that direction. Only the lowest and the highest modes are listed, and … stands for the rest.", "Wavevectors q are in the reciprocal axes of the conventional cell.", "The remaining notes are on the crystal's structure and ground state.", "The gap in r²SCAN+rVV10 is typically 20 to 30% too narrow, by our tests."], "values": {"has_imaginary_modes": false, "highest_frequency_cm-1": 3645, "optical_frequencies_at_gamma_cm-1": [66, 72, 73, 75, 78, 90, 96, 100, 112, 114, 114, 120, 124, 126, 126, 128, 128, 132, 139, 142, 146, 150, 151, 157, 158, 167, 172, 173, 178, 180, 181, 186, 192, 193, 195, 197, 198, 199, 208, 212, 217, 218, 226, 229, 233, 236, 237, 241, 246, 255, 258, 260, 263, 268, 271, 282, 282, 283, 292, 300, 301, 320, 337, 339, 345, 347, 351, 354, 368, 447, 451, 455, 457, 475, 476, 484, 484, 500, 514, 532, 547, 556, 559, 581, 583, 602, 607, 616, 626, 629, 633, 635, 640, 650, 655, 668, 671, 675, 684, 685, 697, 710, 715, 727, 737, 764, 764, 779, 789, 792, 792, 824, 824, 875, 875, 884, 904, 912, 927, 944, 951, 1034, 1039, 1049, 1068, 1069, 1072, 1096, 1098, 1145, 1146, 1152, 1161, 1338, 1339, 1339, 1339, 1623, 1635, 1656, 1659, 1662, 1662, 1665, 1666, 1698, 1706, 1725, 1727, 2659, 2675, 2677, 2678, 3235, 3237, 3248, 3254, 3371, 3373, 3385, 3391, 3445, 3446, 3458, 3460, 3461, 3465, 3473, 3501, 3541, 3544, 3546, 3546, 3602, 3606, 3608, 3626], "highest_longitudinal_frequency_at_gamma_cm-1": 3645, "frequencies_at_zone_boundary_cm-1": {"q = (0, 0, 1/2)": [41, 41, 43, 43, 66, 66, 81, 81, 88, 88, 106, 106, 113, 113, 120, 120, 128, 128, 131, 131, 136, 136, 146, 146, 149, 149, 161, 161, 165, 165, 172, 172, 181, 181, 189, 189, 192, 192, 198, 198, 213, 213, 215, 215, 225, 225, 229, 229, 232, 232, 244, 244, 255, 255, 263, 263, 274, 274, 282, 282, 295, 295, 301, 301, 323, 323, 347, 347, 350, 350, 364, 364, 449, 449, 456, 456, 477, 477, 484, 484, 517, 517, 542, 542, 558, 558, 582, 582, 610, 610, 615, 615, 631, 631, 637, 637, 653, 653, 673, 673, 678, 678, 692, 692, 711, 711, 733, 733, 765, 765, 789, 789, 791, 791, 824, 824, 877, 877, 894, 894, 922, 922, 948, 948, 1040, 1040, 1068, 1068, 1071, 1071, 1097, 1097, 1147, 1147, 1159, 1159, 1338, 1338, 1340, 1340, 1630, 1630, 1660, 1660, 1663, 1663, 1667, 1667, 1702, 1702, 1726, 1726, 2674, 2674, 2678, 2678, 3236, 3236, 3253, 3253, 3372, 3372, 3389, 3389, 3446, 3446, 3459, 3459, 3464, 3464, 3501, 3501, 3544, 3544, 3546, 3546, 3604, 3604, 3626, 3626], "q = (1, 0, 1/2)": [51, 51, 62, 62, 72, 72, 86, 86, 91, 91, 99, 99, 109, 109, 119, 119, 128, 128, 136, 136, 138, 138, 147, 147, 156, 156, 160, 160, 169, 169, 172, 172, 179, 179, 183, 183, 195, 195, 200, 200, 207, 207, 217, 217, 224, 224, 229, 229, 232, 232, 237, 237, 255, 255, 265, 265, 273, 273, 277, 277, 290, 290, 301, 301, 322, 322, 345, 345, 350, 350, 361, 361, 447, 447, 452, 452, 476, 476, 487, 487, 514, 514, 550, 550, 558, 558, 583, 583, 593, 593, 618, 618, 626, 626, 643, 643, 667, 667, 677, 677, 679, 679, 699, 699, 710, 710, 731, 731, 765, 765, 767, 767, 810, 810, 823, 823, 875, 875, 896, 896, 920, 920, 950, 950, 1038, 1038, 1054, 1054, 1076, 1076, 1096, 1096, 1150, 1150, 1168, 1168, 1339, 1339, 1348, 1348, 1634, 1634, 1654, 1654, 1660, 1660, 1663, 1663, 1706, 1706, 1725, 1725, 2670, 2670, 2680, 2680, 3236, 3236, 3257, 3257, 3373, 3373, 3398, 3398, 3448, 3448, 3458, 3458, 3468, 3468, 3486, 3486, 3544, 3544, 3551, 3551, 3604, 3604, 3624, 3624], "q = (1, 0, 0)": [52, 60, 60, 65, 72, 73, 77, 83, 93, 98, 101, 101, 104, 109, 118, 120, 131, 133, 134, 136, 144, 144, 148, 150, 153, 154, 156, 156, 162, 165, 171, 176, 178, 178, 184, 186, 191, 193, 194, 202, 204, 210, 212, 218, 219, 220, 224, 230, 239, 241, 243, 249, 249, 249, 263, 266, 268, 276, 278, 282, 285, 297, 304, 311, 313, 321, 334, 345, 350, 353, 360, 366, 444, 450, 451, 453, 474, 478, 486, 488, 499, 527, 548, 551, 556, 560, 581, 584, 592, 597, 614, 616, 622, 630, 640, 649, 667, 670, 672, 674, 681, 683, 688, 705, 708, 718, 725, 735, 757, 765, 767, 779, 810, 811, 823, 824, 875, 875, 887, 910, 911, 923, 944, 956, 1027, 1044, 1052, 1060, 1071, 1079, 1096, 1096, 1152, 1152, 1153, 1177, 1339, 1339, 1343, 1353, 1629, 1639, 1652, 1655, 1659, 1662, 1663, 1663, 1704, 1708, 1724, 1727, 2670, 2672, 2677, 2681, 3234, 3238, 3257, 3259, 3373, 3373, 3395, 3398, 3448, 3448, 3456, 3458, 3466, 3471, 3483, 3492, 3544, 3547, 3549, 3551, 3604, 3606, 3612, 3637], "q = (1/2, 1/2, 1/2)": [63, 68, 72, 73, 80, 88, 91, 93, 97, 104, 104, 105, 107, 113, 118, 124, 125, 128, 129, 131, 131, 137, 138, 143, 148, 156, 159, 160, 165, 170, 174, 180, 184, 187, 189, 195, 196, 200, 200, 204, 214, 218, 219, 222, 225, 228, 231, 240, 241, 244, 248, 249, 252, 256, 260, 262, 262, 270, 271, 275, 286, 287, 292, 294, 309, 315, 320, 324, 328, 332, 346, 359, 456, 458, 462, 466, 479, 480, 494, 496, 506, 508, 537, 553, 555, 558, 590, 601, 606, 611, 616, 618, 634, 635, 636, 646, 648, 666, 673, 675, 678, 681, 692, 695, 729, 732, 740, 750, 760, 762, 767, 772, 782, 794, 817, 818, 876, 877, 893, 898, 920, 924, 953, 956, 1043, 1048, 1052, 1054, 1075, 1079, 1098, 1105, 1147, 1156, 1168, 1170, 1337, 1337, 1340, 1342, 1630, 1635, 1656, 1657, 1657, 1662, 1666, 1667, 1704, 1704, 1725, 1726, 2681, 2682, 2734, 2745, 3235, 3237, 3255, 3265, 3372, 3373, 3390, 3391, 3446, 3448, 3458, 3460, 3464, 3475, 3479, 3499, 3542, 3543, 3545, 3548, 3604, 3607, 3614, 3616], "q = (1/2, 1/2, 0)": [65, 68, 75, 81, 81, 83, 89, 92, 94, 100, 104, 107, 109, 114, 115, 118, 127, 127, 128, 133, 134, 138, 138, 145, 150, 159, 159, 164, 164, 173, 175, 176, 182, 183, 185, 191, 193, 201, 202, 208, 217, 217, 220, 223, 225, 231, 231, 236, 240, 245, 247, 249, 254, 257, 258, 261, 264, 271, 272, 277, 280, 285, 292, 302, 310, 312, 313, 326, 332, 333, 352, 352, 456, 458, 460, 466, 478, 481, 495, 496, 500, 512, 537, 553, 557, 558, 589, 604, 608, 609, 615, 616, 633, 635, 638, 648, 650, 668, 668, 674, 678, 679, 693, 697, 728, 734, 739, 751, 761, 762, 766, 773, 779, 796, 817, 817, 872, 880, 889, 902, 916, 928, 951, 957, 1033, 1046, 1056, 1063, 1071, 1078, 1099, 1103, 1147, 1161, 1164, 1170, 1336, 1338, 1339, 1342, 1626, 1639, 1654, 1657, 1658, 1663, 1666, 1666, 1701, 1707, 1725, 1726, 2675, 2700, 2710, 2757, 3234, 3240, 3250, 3270, 3373, 3373, 3390, 3391, 3446, 3448, 3456, 3459, 3463, 3471, 3483, 3502, 3541, 3543, 3544, 3548, 3606, 3609, 3612, 3616]}, "dispersion_cm-1": {"(ζ, 0, 0)": {"ζ = 0": [0, 0, 0, 66, 72, 73, 75, 78, 90, 96, 100, 112, 114, 115, 120, 124, 126, "…", 3546, 3602, 3606, 3626, 3644], "ζ = 1/2*": [35, 39, 60, 65, 69, 72, 78, 84, 91, 94, 96, 99, 111, 116, 121, "…", 3551, 3604, 3605, 3618, 3640], "ζ = 1": [52, 60, 61, 65, 72, 73, 77, 83, 93, 98, 101, 101, 104, 109, 118, "…", 3551, 3604, 3605, 3612, 3637]}, "(0, ζ, 0)": {"ζ = 0": [0, 0, 0, 66, 72, 73, 75, 78, 91, 96, 100, 111, 114, 115, 120, 124, 126, "…", 3546, 3602, 3606, 3608, 3627], "ζ = 1/2*": [62, 70, 78, 81, 81, 88, 90, 93, 96, 98, 100, 106, 110, 111, 117, "…", 3546, 3604, 3607, 3613, 3617], "ζ = 1": [52, 60, 61, 65, 72, 73, 77, 83, 93, 98, 101, 101, 104, 109, 118, "…", 3551, 3604, 3605, 3612, 3637]}, "(0, 0, ζ)": {"ζ = 0": [0, 0, 0, 66, 72, 73, 75, 78, 90, 96, 100, 114, 115, 118, 120, 124, 126, "…", 3546, 3602, 3606, 3625, 3626], "ζ = 1/4*": [21, 22, 38, 59, 61, 71, 75, 84, 89, 98, 101, 112, 112, 117, 117, 123, "…", 3546, 3603, 3606, 3626, 3626], "ζ = 1/2": [41, 41, 43, 43, 65, 65, 81, 81, 88, 88, 106, 106, 113, 113, 120, 120, 128, 128, 131, 131, 136, 136, 146, 146, 149, 149, 161, 161, 165, 165, "…", 3501, 3501, 3544, 3544, 3546, 3546, 3604, 3604, 3626, 3626]}}, "density_of_states": {"bin_width_cm-1": 200, "percent_of_modes": [21, 19, 9, 14, 6, 7, 2, 0, 7, 0, 0, 0, 0, 2, 0, 0, 4, 7, 2]}, "mean_frequency_cm-1": 1008, "mean_frequency_by_element_cm-1": {"Na": 200, "H": 1682, "P": 590, "O": 426}, "debye_temperature_of_the_mean_frequency_K": 1934, "widest_gap_cm-1": 932, "branch_groups": [{"branches": 72, "range_cm-1": [0, 368], "kinetic_energy_percent": {"O": 72, "Na": 16}}, {"branches": 4, "range_cm-1": [444, 466], "kinetic_energy_percent": {"O": 80, "P": 13}}, {"branches": 10, "range_cm-1": [474, 565], "kinetic_energy_percent": {"O": 42, "H": 42, "P": 16}}, {"branches": 30, "range_cm-1": [581, 832], "kinetic_energy_percent": {"H": 89}}, {"branches": 6, "range_cm-1": [872, 935], "kinetic_energy_percent": {"H": 59, "O": 33}}, {"branches": 2, "range_cm-1": [944, 959], "kinetic_energy_percent": {"O": 54, "P": 31, "H": 15}}, {"branches": 6, "range_cm-1": [1027, 1079], "kinetic_energy_percent": {"H": 52, "O": 33, "P": 15}}, {"branches": 2, "range_cm-1": [1095, 1111], "kinetic_energy_percent": {"O": 44, "H": 35, "P": 21}}, {"branches": 4, "range_cm-1": [1144, 1181], "kinetic_energy_percent": {"O": 55, "P": 41}}, {"branches": 4, "range_cm-1": [1336, 1353], "kinetic_energy_percent": {"H": 91}}, {"branches": 2, "range_cm-1": [1623, 1639], "kinetic_energy_percent": {"H": 94}}, {"branches": 6, "range_cm-1": [1652, 1667], "kinetic_energy_percent": {"H": 94}}, {"branches": 2, "range_cm-1": [1698, 1708], "kinetic_energy_percent": {"H": 94}}, {"branches": 2, "range_cm-1": [1724, 1727], "kinetic_energy_percent": {"H": 94}}, {"branches": 4, "range_cm-1": [2659, 2781], "kinetic_energy_percent": {"H": 93}}, {"branches": 2, "range_cm-1": [3234, 3240], "kinetic_energy_percent": {"H": 93}}, {"branches": 2, "range_cm-1": [3248, 3277], "kinetic_energy_percent": {"H": 94}}, {"branches": 2, "range_cm-1": [3371, 3373], "kinetic_energy_percent": {"H": 93}}, {"branches": 2, "range_cm-1": [3385, 3403], "kinetic_energy_percent": {"H": 95}}, {"branches": 2, "range_cm-1": [3445, 3448], "kinetic_energy_percent": {"H": 94}}, {"branches": 6, "range_cm-1": [3456, 3524], "kinetic_energy_percent": {"H": 94}}, {"branches": 4, "range_cm-1": [3541, 3552], "kinetic_energy_percent": {"H": 96}}, {"branches": 4, "range_cm-1": [3602, 3645], "kinetic_energy_percent": {"H": 93}}], "zero_point_energy_meV_per_atom": 187.5, "vibrational_free_energy_meV_per_atom": {"50 K": 187, "100 K": 186, "200 K": 180, "298 K": 168, "600 K": 108, "1000 K": -13}, "vibrational_entropy_J_per_K_mol_atoms": {"50 K": 1.0, "100 K": 3.6, "200 K": 9.0, "298 K": 13.5, "600 K": 24.1, "1000 K": 33.7}, "isochoric_heat_capacity_J_per_K_mol_atoms": {"50 K": 2.2, "100 K": 5.6, "200 K": 9.9, "298 K": 12.7, "600 K": 17.4, "1000 K": 20.1}, "isochoric_specific_heat_at_298_K_J_per_g_K": 1.22, "mean_on_site_force_constant_N_per_m": {"Na": 64, "H": 253, "P": 925, "O": 458}, "rms_displacement_along_one_axis_at_298_K_Å": {"Na": 0.132, "H": 0.181, "P": 0.101, "O": 0.137}, "rms_displacement_along_one_axis_at_0_K_Å": {"Na": 0.068, "H": 0.138, "P": 0.047, "O": 0.072}, "rms_displacement_by_axis_at_298_K_Å": {"Na": {"a": 0.13, "b": 0.128, "c": 0.143}, "H": {"a": 0.183, "b": 0.183, "c": 0.18}, "P": {"a": 0.097, "b": 0.108, "c": 0.1}, "O": {"a": 0.135, "b": 0.138, "c": 0.14}}}, "structure": {"cell": {"a": 13.874, "b": 6.867, "c": 12.39, "beta": 115.31}, "sites": [["Na", "8f", 0.2389, 0.1174, 0.2367], ["H", "8f", 0.0076, 0.0206, 0.8886], ["H", "8f", 0.0281, 0.321, 0.6405], ["H", "8f", 0.0615, 0.1567, 1.0005], ["H", "8f", 0.1684, 0.223, 0.5456], ["H", "8f", 0.1744, 0.1321, 0.8981], ["H", "8f", 0.2064, 0.4284, 0.0499], ["H", "8f", 0.2197, 0.3718, 0.4046], ["P", "8f", 0.002, 0.3707, 0.1625], ["O", "8f", 0.0458, 0.1459, 0.9157], ["O", "8f", 0.0599, 0.1927, 0.1485], ["O", "8f", 0.0731, 0.4436, 0.6718], ["O", "8f", 0.11, 0.4007, 0.4329], ["O", "8f", 0.2175, 0.1438, 0.612], ["O", "8f", 0.2357, 0.1247, 0.8791]], "relaxed_in": "r²SCAN+rVV10", "starting_structure": "a measured one from the Crystallography Open Database"}, "ground_state": {"method": "r²SCAN+rVV10", "program": "dft", "energy_above_hull_meV_per_atom": 22, "magnetic_order": "none"}, "notes_on_the_results": {"notes": ["The zone's boundary is listed only where a wave doubles the cell. The softest mode there has 60% of its kinetic energy on O, 20% on P and 16% on Na, and moves the atoms mostly along a.", "The remaining notes are on the crystal's structure and ground state.", "Its volume ends 5% smaller than in the measured structure from which it began. The calculation leaves out thermal and zero-point expansion."]}, "run_times": {"this_property": ["r²SCAN+rVV10 single point, 409 runs: from 8 s (60 atoms, 24 k-points) to 64 s (120 atoms, 12 k-points) on 16 vCPUs, summing to 3.5 h.", "r²SCAN DFPT permittivity and Born charges with their ground state (60 atoms, 25 k-points, further k-points of its own for the field's response): 38 s on 16 vCPUs (Intel Xeon).", "phonopy, phonon spectrum and thermal properties from given force constants (60 atoms): 94 s on 4 vCPUs (Intel Xeon).", "phonopy, phonon density of states from given force constants (60 atoms): 25 s on 4 vCPUs (Intel Xeon).", "phonopy, phonon dispersion from given force constants (60 atoms): 3 s on 4 vCPUs (Intel Xeon).", "Together these used 56 vCPU-hours."]}}